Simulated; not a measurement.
{"formula": "KGdSe2", "space_group": "R-3m", "property": "band gap", "method": {"name": "HSE06, without phonons or spin–orbit coupling", "program": "dft", "known_error": "In our tests on 150 semiconductors to which it gave 1 to 4 eV, HSE06 missed the measured gap by 0.3 eV on average, and was up to about 1 eV too narrow in ionic ones."}, "notes": ["Whether the gap is direct is judged in the zone of the magnetic cell, which is 4 times as large as the crystal's primitive cell and folds its bands.", "HSE06 with spin–orbit coupling isn't set up here for magnets.", "The remaining notes are on the crystal's structure and ground state.", "r²SCAN+rVV10 can choose the wrong magnetic order, or give one to a crystal that really has none."], "structure": {"cell": {"a": 4.219, "c": 22.66}, "sites": [["K", "3a", 0, 0, 0], ["Gd", "3b", 0, 0, 0.5], ["Se", "6c", 0, 0, 0.2365]], "relaxed_in": "r²SCAN+rVV10", "starting_structure": "a calculated one from the Alexandria database"}, "values": {"band_gap_eV": 2.76, "gap_type": "direct", "least_direct_gap_eV": 2.76, "band_gap_with_spin_orbit_eV": null}, "ground_state": {"method": "r²SCAN+rVV10", "program": "dft", "energy_above_hull_meV_per_atom": 0, "band_gap_eV": 2.31, "magnetic_order": "antiferromagnetic"}, "run_times": {"this_property": ["HSE06 single point with band energies (16 atoms, 20 k-points, bands at 6 k-points, spin-polarised): 87 s on 16 vCPUs (AMD EPYC).", "PBEsol+U single point (16 atoms, 6 k-points, spin-polarised): 15 s on 4 vCPUs (Intel Xeon).", "HSE06 single point (16 atoms, 20 k-points, spin-polarised): 33 s on 16 vCPUs (AMD EPYC).", "Together these used 33 vCPU-minutes."]}}